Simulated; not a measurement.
{"formula": "Sr14Sn3As12", "space_group": "R3", "property": "surface energy and band edges", "of": {"face": "(1 0 -1 1)", "terminations": ["half a plane of Sr, with As at 0.58 Å and Sr at 1.14 Å beneath it as cut", "half a plane of Sr, with 2 As at 0.49 Å beneath it as cut"]}, "method": {"name": "r²SCAN+rVV10 on a slab", "program": "dft"}, "notes": ["The cut leaves half of one plane on each side, and a face that ends in a whole plane can have very different values.", "The cut breaks 16.7 Sr–As (3.08 to 3.57 Å) and 1.1 Sn–As (2.77 Å) bonds per nm², for the two new faces together.", "The slab's two sides differ, so its energy and stress are their means, and any pair of numbers is in the order of the terminations.", "The slab is bare and stoichiometric. A learned potential (PET-OMat) chose its cut.", "The values leave out spin–orbit coupling.", "The remaining notes are on the crystal's structure and ground state.", "The gap in r²SCAN+rVV10 is typically 20 to 30% too narrow, by our tests."], "caution": "Some of these results are doubtful; see the notes after them.", "structure": {"cell": {"a": 13.058, "c": 17.267}, "sites": [["Sr", "3a", 0, 0, 0], ["Sr", "3a", 0, 0, 0.2139], ["Sr", "9b", 0.0423, 0.4435, 0.8244], ["Sr", "9b", 0.046, 0.5951, 0.5825], ["Sr", "9b", 0.0476, 0.5972, 0.0881], ["Sr", "9b", 0.0721, 0.4771, 0.3423], ["Sn", "3a", 0, 0, 0.4011], ["Sn", "3a", 0, 0, 0.5653], ["Sn", "3a", 0, 0, 0.792], ["As", "9b", 0.1605, 0.7094, 0.768], ["As", "9b", 0.1671, 0.4629, 0.0086], ["As", "9b", 0.1694, 0.7205, 0.2627], ["As", "9b", 0.1705, 0.4564, 0.5278]], "relaxed_in": "r²SCAN+rVV10", "starting_structure": "a calculated one from the Materials Project", "slab": {"atoms": 87, "thickness_A": 28.4, "surface_cell": {"a": 9.49, "b": 9.49, "gamma": 93.0}}}, "values": {"mean_surface_energy_J_per_m2": null, "ionisation_energy_eV": null, "electron_affinity_eV": null}, "ground_state": {"method": "r²SCAN+rVV10", "program": "dft", "energy_above_hull_meV_per_atom": 0, "magnetic_order": "none"}, "notes_on_the_results": {"notes": ["As cut, the slab has an electric field inside, from a polar cut or from charge that passes between its sides, and it wasn't relaxed. Another termination of this face needn't have one. Such a field tilts a slab's levels, and makes its energy depend on its thickness. So its figures are unreliable, and none is given as a value."], "on_the_method": {"known_error": "None applies, since it gives no value."}}, "run_times": {"this_property": ["The learned potential PET-OMat, first guess at the structure, which DFT may not use (29 atoms): 10 s on 4 vCPUs (AMD EPYC).", "The learned potential PET-OMat, screening and relaxations of candidate slabs, 4 runs (at most 128 atoms): from 2.3 min (1 face) to 4.8 min (13 faces) on 16 vCPUs, summing to 14 min.", "r²SCAN+rVV10 single point, 28 runs: from 12 s (29 atoms, 3×3×3 k-mesh) to 8.3 min (87 atoms, 30 k-points, cell with vacuum) on 16 vCPUs (AMD EPYC), summing to 85 min.", "r²SCAN+rVV10 single point, 2 runs: 78 s (29 atoms, 36 k-points) and 2.8 min (58 atoms, 9 k-points, cell with vacuum) on 4 vCPUs (AMD EPYC).", "r²SCAN+rVV10 single point (174 atoms, 15 k-points, cell with vacuum): 10 min on 32 vCPUs (AMD EPYC).", "r²SCAN+rVV10 relaxation in a fixed cell, 5 runs (cell with vacuum): from 77 s (58 atoms, 4 k-points, 6 steps) to 7.0 min (87 atoms, 12 k-points, 7 steps) on 16 vCPUs, summing to 17 min.", "r²SCAN+rVV10 single point with band energies, 2 runs: 14 s (29 atoms, 3×3×3 k-mesh, bands at 1 k-point) and 4.0 min (87 atoms, 9 k-points, bands at 14 k-points, cell with vacuum) on 16 vCPUs (AMD EPYC).", "HSE06 single point with band energies (29 atoms, 3×3×3 k-mesh, bands at 3 k-points): 2.0 min on 32 vCPUs (AMD EPYC).", "HSE06 single point, 2 runs (58 atoms, cell with vacuum): 3.7 min (4 k-points) and 10 min (6 k-points) on 16 vCPUs (AMD EPYC).", "Together these used 42 vCPU-hours.", "These runs were for 8 cuts of its faces together."]}}